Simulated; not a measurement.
{"step": "CHC(C)CHCHC* → CHCCHCHC* + C*", "face": "Ni₂Al₃(10-11)", "about": "Part of a network of reactions for the thermal atomic layer deposition of Ni2Al3 on itself. The slab was cut from the crystal at rev-vdW-DF2's lattice (a = 4.023, c = 4.895 Å), and is 8.5 Å thick, with its lowest 56% of atoms held and Al outermost. In rev-vdW-DF2 it had the lowest surface energy of 27 endings of 9 low-index faces that aren't polar, each in its smallest cell, at chemical potentials midway between those of the film's equilibria with its two neighbouring solids. In rev-vdW-DF2's tests of this slab with Cl, CO and an adatom, a finer k-mesh than the energies' moved an energy of adsorption by up to 0.01 eV (0.9%), a wider cell (where the site was the same) by 0.01 eV (0.9%), and more held layers by 0.04 eV (2.9%), where the percentages are of those energies' mean size.", "method": "Plane-wave PAW DFT in our DFT code. rev-vdW-DF2 made the structures and vibrations, from starts that learned potentials proposed, and r²SCAN+rVV10, optB88-vdW and RPBE are single points on those structures. optB88-vdW is close kin to rev-vdW-DF2, so their agreement shows little, and RPBE has no dispersion, so it binds large fragments too weakly. A star marks what is adsorbed. Each fragment is alone in its cell on a clean face, where a film that grows is crowded and rough. Energies are electronic, with no zero-point energy unless they say so. The slab is Al60Ni30, with its lowest 50 atoms held, in a cell of 1.21 nm² by 25 Å, with a dipole correction. Its k-mesh is 2×2 shifted for structures and 3×3 for energies, which are extrapolated from a Gaussian smearing of 0.2 eV. Each energy had a search for lower electronic states. rev-vdW-DF2's also tested for a magnet, and the other methods have spin only where it found one. Wavenumbers are with the slab held still, so by the reduced mass the stretch of a bond to one of its atoms is too low, by up to about half where that atom is much the lighter. Reactants and products are each at their lowest found, and apart, from runs that aren't among those timed here. Atoms count as bonded within 1.22 times the sum of their covalent radii plus 0.1 Å, and hollows of different stacking aren't told apart.", "search": "The learned potential PET-MAD began 18 scans and 40 guesses with the bonds half made, and refined the lowest, which it also tried at 24 other places. Another learned potential climbed from 32 copies of the lowest tops. DFT tried 1 of the lowest paths, and a lower one may exist. Moves between sites and conformers are taken to be faster than the step. One calculator jumped between all these structures, which is the likely cause of any warning on its trajectory's energy.", "known_errors": ["Against 15 barriers of small molecules on Ru, Rh, Ir and NiAl, derived from measurements (three are those of functionals that match molecular beams, one of them RPBE), the mean absolute error was 0.41 eV (46% of the mean size) in rev-vdW-DF2, 0.50 (55%) in r²SCAN+rVV10, 0.35 (39%) in optB88-vdW and 0.16 (18%) in RPBE. On average rev-vdW-DF2 put the 7 from the gas 0.56 eV (77%) too low, the 5 splittings on the surface 0.29 eV (31%) too low and the 3 recombinations 0.28 eV (22%) too high. In rev-vdW-DF2, 29 differences between them of over 0.2 eV (0.87 on average) were 58% off, and 86% had the right sign. So rev-vdW-DF2 missed our pass mark (0.2 eV and 25%, with differences under 50% off and 85% right in sign). RPBE met it. Trends between faces are barely tested. No measured case had a halogen, a precursor or a large ligand, or was on Mo or a silicide.", "A random 162 steps were searched again on PET-MAD alone, about three times as hard and from another seed. In rev-vdW-DF2 its top was over 0.1 eV lower (about 14% of a typical barrier) in 24, and that much higher in 11. Only 10 of the lower ones were converged saddles that lead to the products, and those were at most 0.5 eV lower.", "As a test of the program alone, VASP made r²SCAN+rVV10 single points on the same structures for 1099 steps of smaller fragments without spin. Its barriers differed from our DFT code's by a mean 0.004 eV (0.6% of their mean size), and by at most 0.03."], "outcome": "The top is a saddle that was converged on DFT's forces, with a negative curvature along its mode. DFT relaxations from its two sides gave the structures before and after it. Those could stop at 0.05 eV/Å, so either may be a shelf and no true minimum.", "top_above_the_reactants_eV": {"rev-vdW-DF2": 1.04, "r²SCAN+rVV10": 1.06, "optB88-vdW": 1.09, "RPBE": 1.22, "range": "0.18 eV, 16% of their mean size (0.05 eV without RPBE)"}, "reaction_energy_eV": {"rev-vdW-DF2": -0.79, "r²SCAN+rVV10": -0.92, "optB88-vdW": -0.85, "RPBE": -0.64, "range": "0.28 eV, 35% of their mean size (0.13 eV without RPBE)", "signs": "agree"}, "rates": {"about": "By transition-state theory, at kT/h over the highest in free energy of the top and the two sides, with no tunnelling, diffusion or count of equivalent paths. Where two fragments meet, a constant is per site, and is to be multiplied by both coverages. The adsorbate's atoms vibrate harmonically on a rigid slab, with imaginary modes and those under 50 cm⁻¹ raised to that, which understates the entropy of what is loosely bound.", "°C": [200, 300, 400], "forward": {"rev-vdW-DF2_zero_point_change_to_the_top_eV": -0.07, "rev-vdW-DF2_prefactor_over_the_top_at_300_°C_per_s": "4.7e+12", "log10_rate_constant_per_s": {"rev-vdW-DF2": [2.3, 4.2, 5.5], "r²SCAN+rVV10": [2.1, 4.0, 5.3], "optB88-vdW": [1.8, 3.7, 5.1], "RPBE": [0.4, 2.6, 4.1], "range": [1.9, 1.6, 1.4], "range_without_RPBE": [0.5, 0.5, 0.4]}}, "backward": {"rev-vdW-DF2_zero_point_change_to_the_top_eV": -0.02, "rev-vdW-DF2_prefactor_over_the_top_at_300_°C_per_s": "6.4e+12", "log10_rate_constant_per_s": {"rev-vdW-DF2": [-6.5, -3.1, -0.7], "r²SCAN+rVV10": [-8.1, -4.4, -1.9], "optB88-vdW": [-7.7, -4.1, -1.6], "RPBE": [-6.8, -3.4, -1.0], "range": [1.6, 1.3, 1.2], "range_without_RPBE": [1.6, 1.3, 1.2]}}}, "in_rev-vdW-DF2": {"apart": {"CHC(C)CHCHC*": "C to 4 Al (×2); C to 1 Al (×2)", "C*": "C to 4 Al", "CHCCHCHC*": "C to 4 Al; C to 2 Al (×2)"}, "along_the_path": {"before": {"eV_against_the_top_on_the_structures_mesh": -0.33, "parting_C6–C7_Å": 1.51, "bonded": "C to 4 Al; C to 2 Al; C to 4 Al and 1 Ni; C to 3 Al"}, "top": {"eV_against_the_top_on_the_structures_mesh": 0.0, "parting_C6–C7_Å": 2.02, "bonded": "C to 4 Al; C to 2 Al; C to 4 Al and 1 Ni; C to 3 Al"}, "after": {"eV_against_the_top_on_the_structures_mesh": -0.64, "parting_C6–C7_Å": 3.01, "bonded": "C to 4 Al; C to 2 Al (×2); C to 4 Al and 1 Ni"}}, "at_the_top": {"bonds_to_the_slab_Å": {"C1–Al(s)": [2.03, 2.06, 2.12, 2.16], "C6–Al(s)": [1.95, 2.47], "C7–Al(s)": [1.99, 2.06, 2.08, 2.33], "C7–Ni(s)": [2.13], "C8–Al(s)": [2.11, 2.11, 2.34]}, "own_bonds_Å": {"C1–C2": 1.48, "C2–H3": 1.1, "C2–C4": 1.38, "C4–H5": 1.1, "C4–C6": 1.45, "C6–C8": 1.49, "C8–H9": 1.11}, "bader_charge_e": -6.23, "bader_charges_e": {"C1": -2.12, "C2": -0.06, "H3": 0.02, "C4": -0.03, "H5": 0.01, "C6": -0.59, "C7": -2.04, "C8": -1.43, "H9": 0.01}, "work_function_eV": {"clean": 3.87, "with_it": 3.86}, "d_band_centre_of_the_bonded_atoms_when_clean_eV": -2.25, "largest_move_of_a_slab_atom_Å": 0.42, "wavenumbers_cm-1": "303i 153 223 286 302 335 377 399 446 478 538 581 603 730 739 769 889 929 1023 1099 1137 1175 1336 1424 2849 3002 3022", "structure_Å": "C1 0.00 0.00 0.92; C2 0.40 -0.48 2.26; H3 -0.29 -0.37 3.10; C4 1.64 -1.05 2.48; H5 1.90 -1.43 3.48; C6 2.56 -1.16 1.36; C7 2.95 0.72 0.76; C8 3.65 -2.17 1.27; H9 4.11 -2.45 2.24; Al(s) 1.55 -0.83 -0.27; Al(s) -1.55 1.02 0.08; Al(s) 1.20 1.67 0.25; Al(s) -0.93 -1.59 0.00; Al(s) 4.54 -0.32 0.16; Ni(s) 2.92 0.79 -1.38; Al(s) 3.94 2.46 0.17; Al(s) 5.14 -2.95 -0.01; Al(s) 2.55 -3.54 0.10"}}, "run_times": ["a search for a fragment's poses with the learned potential PET-MAD (99 atoms): 644 s on 16 vCPUs (Intel Xeon).", "a search for a step's saddles with the learned potential PET-MAD (99 atoms): 711 s on 16 vCPUs (AMD EPYC).", "rev-vdW-DF2 search for a saddle and its ends in our DFT code, with the learned potential PET-MAD choosing the steps (99 atoms): 420 s on 16 vCPUs (AMD EPYC).", "rev-vdW-DF2 relaxation of a slab in our DFT code (90 atoms): 31 s on 16 vCPUs (AMD EPYC).", "rev-vdW-DF2 single point on a slab in our DFT code, with a search for lower electronic states, 3 runs (90 to 99 atoms): 43 to 650 s each on 16 vCPUs (Intel Xeon).", "r²SCAN+rVV10 single point on a slab in our DFT code, with a search for lower electronic states, 2 runs (90 to 99 atoms): 135 to 178 s each on 16 vCPUs (AMD EPYC).", "optB88-vdW single point on a slab in our DFT code, with a search for lower electronic states, 2 runs (90 to 99 atoms): 32 to 63 s each on 16 vCPUs (AMD EPYC, Intel Xeon).", "RPBE single point on a slab in our DFT code, with a search for lower electronic states, 2 runs (90 to 99 atoms): 38 to 42 s each on 16 vCPUs (AMD EPYC).", "searches for saddles and their ends with a learned potential, and not DFT (99 atoms): 19 s on one shared H100.", "rev-vdW-DF2 force constants of an adsorbate by finite differences in our DFT code, 2 runs (99 atoms): 449 to 1,002 s each on 16 vCPUs (AMD EPYC, Intel Xeon)."]}